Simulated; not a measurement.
{"formula": "Rb2GaCrF6", "space_group": "Fm-3m", "property": "magnetic ground state among collinear orders", "method": {"name": "r²SCAN+U (U = 1 eV on Cr)", "program": "dft", "known_error": "On oxides and halides with a U in our tests, it told rightly whether a magnet has a net moment or is an antiferromagnet in 158 of 184, missed measured ordered moments by 0.3 μB on average, and gave an order to 10 of 11 that really have none. Its competing phases and elements may have used any of our builds. Put on one zero, their energies agreed within 0.13 meV per atom in nine of ten, but about one magnetic run in fifty ended in another state."}, "notes": ["The moments are spins alone, and a site's is that within a sphere whose radius is about 0.4 of its atom's shortest bond.", "In our tests on five chlorides and bromides, the gap in r²SCAN with a U was up to 1.5 eV too narrow. We have tested no fluoride, whose gap may be several eV too narrow."], "caution": "Some of these results are doubtful; see the notes after them.", "structure": {"cell": {"a": 8.74}, "sites": [["Rb", "8c", 0.25, 0.25, 0.25], ["Ga", "4a", 0, 0, 0], ["Cr", "4b", 0.5, 0.5, 0.5], ["F", "24e", 0.2803, 0, 0]], "relaxed_in": "r²SCAN+U (U = 1 eV on Cr)", "starting_structure": "a calculated one from the Alexandria database"}, "values": {"magnetic_order": "antiferromagnetic", "kind_of_order_is_decided_in_this_method": true, "net_moment_μB_per_formula_unit": 0.0, "site_moments_μB": {"Cr": [2.43, -2.43]}, "list_of_orders": [{"order": "the ground state's order (spins opposed in half of the Cr–Cr pairs at 6.18 Å)", "energy_meV_per_magnetic_atom": -1.3}, {"order": "spins opposed in 2/3 of the Cr–Cr pairs at 6.18 Å", "energy_meV_per_magnetic_atom": -0.7}, {"order": "parallel spins", "energy_meV_per_magnetic_atom": 0}, {"order": "no moments", "energy_meV_per_magnetic_atom": 3891}]}, "ground_state": {"method": "r²SCAN+U", "program": "dft", "energy_above_hull_meV_per_atom": 92}, "notes_on_the_results": {"notes": ["By their coarse meshes of k-points, the list's energies can be several meV off.", "Spins are opposed in half of the Cr–Cr pairs at 6.18 Å and in all at 8.74 Å. The spins form alternating (111) layers, 5.0 Å apart. With its spins parallel, the net moment is 3.00 μB per formula unit, which counts the spin outside the spheres too.", "This is the lowest state found from four collinear starts. The list's distances and energies, per Cr, are from rougher runs with fewer k-points, on the structure relaxed from parallel spins. With the full k-points, and relaxed only where that promised a gain, this state lies 1.3 meV per Cr below parallel spins. Relaxing this order promised next to no gain, so its structure is the one to which the parallel start relaxed. In the list, the state at +3891 is a metal."]}}